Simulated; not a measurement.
{"material": "amorphous Sb₃₁As₁₉Se₅₀", "nominal_atomic_percent": {"As": 19.0, "Sb": 31.0, "Se": 50.0}, "how_its_cells_were_made": "A learned potential (a NEP) cooled 6 melts of about 100 atoms (starting temperature 1200 K) at 0.7 K/ps, under 0.3 GPa, and another, PET-MAD, annealed them. VASP, in r²SCAN+rVV10 without spin, then relaxed each glass's atoms and volume at 0 K. The melts were cooled under a load, which was chosen to bring six trial glasses near their measured densities. So fast a quench leaves more disorder than a real glass has, and the composition may really crystallise or unmix.", "cell": "Number 4 of 6. One cell's values scatter about the glass's.", "atoms_in_the_cell": {"As": 19, "Sb": 31, "Se": 50}, "structure": {"method": "A learned potential's quench, last relaxed in r²SCAN+rVV10 by our DFT code.", "cubic_cell_side_angstrom": 14.369, "positions_angstrom": {"As": [[9.82, 8.69, 2.8], [6.3, 8.18, 2.15], [6.61, 7.91, 12.99], [7.38, 8.02, 7.14], [4.47, 3.51, 11.07], [12.76, 6.41, 12.29], [10.8, 9.71, 9.08], [4.85, 5.08, 14.03], [6.16, 2.05, 12.27], [1.38, 9.97, 12.32], [7.94, 11.33, 8.32], [6.83, 6.3, 0.53], [10.31, 12.08, 8.7], [8.4, 9.35, 9.77], [2.06, 6.99, 0.3], [12.29, 4.18, 13.05], [2.47, 0.95, 9.07], [4.96, 8.55, 7.3], [3.78, 10.28, 12.7]], "Sb": [[0.22, 3.97, 0.01], [1.8, 12.17, 4.14], [6.1, 0.01, 1.5], [4.62, 5.88, 7.92], [10.89, 0.12, 1.37], [0.86, 6.51, 7.51], [9.69, 1.22, 8.23], [5.85, 13.6, 12.37], [12.79, 10.82, 1.94], [5.28, 4.65, 3.95], [12.97, 0.91, 12.14], [3.21, 11.51, 8.84], [12.95, 2.71, 3.92], [5.9, 1.23, 4.69], [9.72, 12.73, 11.23], [11.88, 12.46, 5.65], [4.6, 11.77, 5.14], [2.12, 3.34, 5.67], [9.05, 12.94, 4.69], [12.92, 8.17, 14.33], [10.39, 7.34, 11.48], [12.2, 6.57, 5.41], [4.07, 10.89, 1.0], [1.09, 3.04, 10.33], [8.76, 4.57, 5.23], [10.2, 4.26, 0.35], [8.78, 2.43, 11.4], [11.57, 5.75, 9.24], [13.9, 10.69, 6.96], [0.73, 12.51, 13.14], [13.08, 0.38, 7.07]], "Se": [[5.93, 2.92, 0.1], [10.81, 5.28, 3.66], [6.92, 9.64, 0.28], [9.57, 0.79, 3.51], [3.14, 13.53, 10.62], [4.48, 2.23, 8.98], [6.3, 12.23, 3.18], [7.3, 6.85, 5.02], [9.41, 1.79, 0.01], [0.82, 9.84, 4.9], [10.11, 10.96, 2.09], [8.18, 10.7, 11.75], [10.28, 6.68, 7.15], [1.01, 1.77, 12.81], [8.29, 10.1, 6.24], [1.03, 12.77, 7.12], [7.93, 14.32, 6.67], [5.89, 5.3, 10.58], [4.18, 7.9, 12.68], [12.67, 12.04, 14.01], [13.06, 12.99, 3.41], [14.25, 6.61, 1.58], [11.21, 2.32, 6.48], [0.21, 3.98, 7.58], [13.48, 7.47, 9.17], [8.32, 3.32, 8.95], [0.24, 1.02, 5.08], [2.59, 6.4, 9.42], [5.12, 9.64, 9.44], [4.18, 14.18, 6.09], [5.98, 3.35, 6.18], [1.5, 5.6, 12.74], [1.24, 10.17, 9.9], [13.81, 13.16, 10.93], [7.74, 14.17, 10.33], [7.7, 13.16, 14.22], [11.72, 8.89, 4.29], [0.61, 4.35, 3.81], [8.79, 4.86, 12.56], [3.2, 5.12, 1.44], [10.53, 7.58, 0.73], [3.92, 2.44, 3.31], [11.78, 9.65, 11.26], [3.99, 13.93, 0.11], [7.72, 3.79, 2.98], [12.98, 2.31, 9.96], [3.95, 8.61, 2.37], [1.54, 11.15, 1.62], [13.03, 1.65, 1.49], [3.13, 5.85, 5.56]]}}, "density": {"method": "The volume that VASP's r²SCAN+rVV10 gave after the learned potential's quench.", "known_error": "It was about 4% under the measured density in 32 chalcogenide glasses and films.", "g_per_cm3": 5.12}, "thermal_conductivity": {"method": "Calculated by the harmonic theory of Allen and Feldman, in r²SCAN+rVV10 without spin, by our plane-wave PAW DFT code. That relaxed the cell's atoms again at its volume, to 0.003 eV/Å, and found its force constants by perturbation theory, at 300 eV and Γ. They were interpolated to 4×4×4 wavevectors, with the long-ranged forces of the Born charges. A mode's diffusivity sums its couplings to the others by the heat flux, and we gave that sum's delta function a Gaussian's standard deviation of 0.35 meV, which is four spacings of the lower half of the modes. The modes have Bose–Einstein statistics, and the structure is frozen at every temperature. Anharmonicity, the long free paths of sound waves, any electrons' heat and a film's interfaces are left out.", "known_error": "It usually reads low, and it failed its check on changes. For about 35 chalcogenide glasses and films at room temperature, it gave a median of about 0.75 of the measured value, and 0.6 to 1.15 for eight in ten. Most bulk selenides read about 0.7, as did Ge₂Sb₂Te₅, the best-measured film, while one laboratory's films and two Te-rich glasses mostly read high. It followed the changes among bulk Ge–Ga–Se glasses, but among like tellurides it did worse than assuming none. Other temperatures are unchecked, and many such glasses soften or crystallise below 600 K.", "at_300_k_w_per_m_k": 0.163, "along_x_y_and_z_at_300_k_w_per_m_k": [0.158, 0.17, 0.161], "by_temperature_w_per_m_k": {"100 K": 0.148, "150 K": 0.156, "200 K": 0.16, "250 K": 0.162, "300 K": 0.163, "400 K": 0.164, "500 K": 0.164, "600 K": 0.165}}, "dielectric_response": {"method": "Perturbation theory in r²SCAN+rVV10 by our DFT code, on one shifted k-point, with the ions' part from the harmonic modes at Γ. One soft mode can dominate that part in a cell.", "known_error": "These weren't checked against measurements, and defect levels in a quenched cell's gap can inflate them. In 99 chalcogenide cells the electronic constant was a median 6% above that of a method in VASP, and the static one 9%. In this cell, the program warned that the k-points may be too few for this response.", "electronic_dielectric_constant": 11.9, "static_dielectric_constant": 25.9, "mean_born_charges_e": {"As": 0.68, "Sb": 2.81, "Se": -2.0}}, "run_times": ["r²SCAN+rVV10 relaxation, perturbation theory with a field and Allen–Feldman sums in our DFT code (100 atoms): 1,225 s on 16 vCPUs (AMD EPYC)."]}